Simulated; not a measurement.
{"formula": "Ag5IO6", "space_group": "R-3c", "property": "a calculation that gave no result", "of": "the gap's shift by zero-point motion and by warming, and its slope", "method": {"name": "the gap with temperature, starting from the crystal as relaxed in r²SCAN", "program": "Our DFT code for the ground state", "settings": {"functional": "r2SCAN"}, "in_general": "Second-order perturbation theory (Allen, Heine and Cardona, non-adiabatic) shifts the ground state's band edges by PBEsol's or r²SCAN's harmonic phonons, corrected for long polar waves. Thermal expansion comes from a learned potential, which relaxes the crystal itself, and its effect from the ground state's method. Anharmonicity, spin–orbit coupling and excitons are omitted. PBE's zero-point shifts mostly lie within 25% of measured ones (Miglio and others, 2020), and slopes are usually too gentle. A run that names no functional takes r²SCAN where the tool allows that for the crystal, and otherwise PBEsol. In our tests on 15 crystals, r²SCAN's zero-point shifts were 40% over measured ones at the median. PBEsol's shifts are ABINIT's or Quantum ESPRESSO 7.5's, with our own pseudopotentials. r²SCAN's are VASP's, from displaced supercells. Our scripts join the sums and work out α, the expansion, supercells' force constants and, outside ABINIT, the longest waves."}, "notes": ["Its times may leave out other runs that it had begun."], "structure": {"cell": {"a": 5.9, "c": 32.557}, "sites": [["Ag", "12c", 0, 0, 0.1486], ["Ag", "18e", 0.2962, 0, 0.25], ["I", "6b", 0, 0, 0], ["O", "36f", 0.051, 0.2873, 0.4666]], "relaxed_in": "r²SCAN", "starting_structure": "a measured one from the Crystallography Open Database"}, "notes_on_the_results": {"notes": ["With the supercell and the sums that this cell needs, the gap with temperature in r²SCAN could outlast the 20 hours that a run is given here."]}}